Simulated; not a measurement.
{"series": "Ga through openings in monolayer GaS", "what_changes": "the opening", "about": "These values are gathered from the members' own records, and the series may have further members that aren't given here. A pair of members is compared in the methods that have both. The methods disagree on it if two put it in opposite orders, each by more than any stated margin, and it's otherwise too close to tell if one is within that margin. Signs are counted likewise. A percentage is null where the mean size is within the margin. Agreement between methods doesn't show that they're right.", "quantities": [{"quantity": "the barrier for one neutral atom to pass through, from where it lands on the upper face (0 where it falls into the opening; a low one can hide a deep trap, as it leaves out the energy to get away), in eV", "methods_and_checks": ["Plane-wave PAW DFT in our DFT code, on a neutral, free-standing sheet. r²SCAN+rVV10 (in TaS₂ and NbS₂, rev-vdW-DF2) relaxed the minima and paths, which the learned potential PET-MAD-S 1.6 proposed, and the other functionals are single points at its structures. The barriers are unchecked, as we found no measured one for a metal's passage through a known opening. Against related measurements, mostly on supported sheets or bulk crystals, r²SCAN+rVV10 missed two of our marks. Taking a top under the free atom's energy plus 0.3 eV as passable, it gave 4 of 5 reported outcomes (3 of them inferred with DFT's help), but not the only one that was blocked, Au at bilayer silica. For K on graphene it gave a binding 46% (0.46 eV) stronger, and a height just over 7% lower, than those on graphite, against marks of 25% and 7%. It met our marks on 6 bond lengths in graphene's holes (1.2% off on average; 4 are EXAFS fits of N-doped carbon powders) and on adatoms' sites and magnetism (5 of 6 right, but not Co's site). The search can miss a lower path or minimum. A second one, with other random starts and twice the effort, moved 5 of 58 random cases' barriers by over 0.1 eV: one down by 0.4 eV (53%), and four up by 8 to 14%. Another learned potential led DFT to a barrier over 0.1 eV lower in 2 of 27 (by 4 to 5%), and to such a deeper minimum in 1 of 28 (by 7% of its binding). Cells about twice as large moved 10 barriers by 0.05 eV on average (1.5% of their mean, but 45% of the smallest), and their binding energies by up to 7%, though the cases that depend most on the k-mesh weren't among them. In 4 cases VASP, on the same structures, differed by up to 0.02 eV in the barrier (at most 8%) and up to 0.13 eV in the binding energy (29% of that one)."], "members": [{"member": "no defect", "r²SCAN+rVV10": 1.75, "HSE06+rVV10": 1.77, "rev-vdW-DF2": 2.05, "RPBE": 2.14}, {"member": "one S vacancy in the upper face", "note": "The finer k-mesh moved r²SCAN+rVV10's binding energy from 1.82 to 2.13 eV, so it probably depends on the cell's size too.", "HSE06+rVV10": 2.53, "rev-vdW-DF2": 2.4, "RPBE": 2.45}]}, {"quantity": "the atom's binding energy in the deepest minimum that was found at the opening with the sheet's atoms in their places, from the free atom (positive where it binds), in eV", "methods_and_checks": ["Plane-wave PAW DFT in our DFT code, on a neutral, free-standing sheet. r²SCAN+rVV10 (in TaS₂ and NbS₂, rev-vdW-DF2) relaxed the minima and paths, which the learned potential PET-MAD-S 1.6 proposed, and the other functionals are single points at its structures. The barriers are unchecked, as we found no measured one for a metal's passage through a known opening. Against related measurements, mostly on supported sheets or bulk crystals, r²SCAN+rVV10 missed two of our marks. Taking a top under the free atom's energy plus 0.3 eV as passable, it gave 4 of 5 reported outcomes (3 of them inferred with DFT's help), but not the only one that was blocked, Au at bilayer silica. For K on graphene it gave a binding 46% (0.46 eV) stronger, and a height just over 7% lower, than those on graphite, against marks of 25% and 7%. It met our marks on 6 bond lengths in graphene's holes (1.2% off on average; 4 are EXAFS fits of N-doped carbon powders) and on adatoms' sites and magnetism (5 of 6 right, but not Co's site). The search can miss a lower path or minimum. A second one, with other random starts and twice the effort, moved 5 of 58 random cases' barriers by over 0.1 eV: one down by 0.4 eV (53%), and four up by 8 to 14%. Another learned potential led DFT to a barrier over 0.1 eV lower in 2 of 27 (by 4 to 5%), and to such a deeper minimum in 1 of 28 (by 7% of its binding). Cells about twice as large moved 10 barriers by 0.05 eV on average (1.5% of their mean, but 45% of the smallest), and their binding energies by up to 7%, though the cases that depend most on the k-mesh weren't among them. In 4 cases VASP, on the same structures, differed by up to 0.02 eV in the barrier (at most 8%) and up to 0.13 eV in the binding energy (29% of that one)."], "members": [{"member": "no defect", "r²SCAN+rVV10": 0.78, "HSE06+rVV10": 0.81, "rev-vdW-DF2": 0.94, "RPBE": 0.46}, {"member": "one S vacancy in the upper face", "note": "The finer k-mesh moved r²SCAN+rVV10's binding energy from 1.82 to 2.13 eV, so it probably depends on the cell's size too.", "r²SCAN+rVV10": 2.13, "HSE06+rVV10": 2.02, "rev-vdW-DF2": 1.45, "RPBE": 0.77}], "agreement": {"margin": 0.1, "all methods": {"on_each_member's_sign": {"agree": 2, "disagree": 0}, "on_each_pair's_order": {"agree": 1, "disagree": 0}}, "HSE06+rVV10 against r²SCAN+rVV10": {"on_each_member's_sign": {"agree": 2, "disagree": 0}, "on_each_pair's_order": {"agree": 1, "disagree": 0}, "mean_difference": -0.04, "mean_absolute_difference_as_percent_of_the_mean_size": 4.8, "mean_absolute_difference_in_changes_between_members_as_percent_of_their_mean_size": 10.4}, "rev-vdW-DF2 against r²SCAN+rVV10": {"on_each_member's_sign": {"agree": 2, "disagree": 0}, "on_each_pair's_order": {"agree": 1, "disagree": 0}, "mean_difference": -0.26, "mean_absolute_difference_as_percent_of_the_mean_size": 28.9, "mean_absolute_difference_in_changes_between_members_as_percent_of_their_mean_size": 62.2}, "RPBE against r²SCAN+rVV10": {"on_each_member's_sign": {"agree": 2, "disagree": 0}, "on_each_pair's_order": {"agree": 1, "disagree": 0}, "mean_difference": -0.84, "mean_absolute_difference_as_percent_of_the_mean_size": 57.7, "mean_absolute_difference_in_changes_between_members_as_percent_of_their_mean_size": 77.0}}}]}